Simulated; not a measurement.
{"formula": "C10H14B2CdCl4N2O4", "space_group": "P-1", "property": "Seebeck coefficient against doping and temperature", "of": {"carriers": "electrons"}, "method": {"name": "Boltzmann equation at a constant relaxation time, on r²SCAN's bands with spin–orbit coupling and without rVV10", "program": "The DFT code and BoltzTraP2 26.3.1", "known_error": "In our only tests with gaps over 1 eV in r²SCAN, on three oxides and TiCoSb, whose gaps reach 2.2 eV, it fell short of all 14 measured coefficients, typically by a third. Our checks add no k-points between the lines that a note describes, so a value can occasionally be off by several times what they show, above all where many bands cross near an edge, as in a supercell."}, "notes": ["Each mass is that of one parabolic band with as many electrons and the same conductivity or Seebeck coefficient.", "While one sign of carrier conducts, the coefficient depends on how the relaxation time changes with energy, and not on its length. The second set of values has scattering in proportion to the density of states, which in doped crystals missed measurements by more, nearly always falling short, and sometimes had the wrong sign.", "The highest power factor is sought among the dopings of 10¹⁷ to 10²¹ per cm³ that give the coefficient the carriers' own sign, and leave the Fermi level within 0.5 eV of the gap.", "Doping only moves the Fermi level in the static crystal's bands, which is crude at 10²¹ per cm³. Phonon drag and polarons are left out, and whether the crystal can be so doped or so heated isn't calculated.", "The remaining notes are on the crystal's structure and ground state.", "The gap in r²SCAN+rVV10 is typically 20 to 30% too narrow, by our tests."], "caution": "Some of these results are doubtful; see the notes after them.", "values": {"net_doping_per_cm3": [1e+18, 1e+19, 1e+20, 1e+21], "seebeck_coefficient_microvolt_per_K": {"300 K": [-635, -436, -240, -69], "600 K": [-708, -510, -312, -119], "900 K": [-741, -543, -344, -144]}, "seebeck_coefficient_with_scattering_by_density_of_states_microvolt_per_K": {"300 K": [-604, -406, -208, -10], "600 K": [-669, -471, -272, -71], "900 K": [-706, -508, -309, -106]}, "seebeck_coefficient_by_axis_microvolt_per_K": {"best conducting": {"300 K": [-634, -435, -238, -61], "600 K": [-700, -502, -304, -107], "900 K": [-731, -533, -334, -132]}, "second": {"300 K": [-640, -442, -246, -81], "600 K": [-722, -524, -326, -136], "900 K": [-754, -556, -358, -158]}, "third": {"300 K": [-568, -370, -176, -76], "600 K": [-685, -487, -291, -121], "900 K": [-736, -537, -340, -148]}}, "conductivity_over_relaxation_time_1e18_per_ohm_m_s": {"300 K": [0.0052, 0.052, 0.5, 3.2], "600 K": [0.0027, 0.027, 0.26, 1.9], "900 K": [0.0017, 0.016, 0.16, 1.3]}, "conductivity_over_relaxation_time_by_axis_1e18_per_ohm_m_s": {"best conducting": {"300 K": [0.0097, 0.096, 0.93, 5.8], "600 K": [0.0049, 0.049, 0.47, 3.4], "900 K": [0.0028, 0.028, 0.27, 2.1]}, "second": {"300 K": [0.0056, 0.056, 0.54, 3.7], "600 K": [0.0032, 0.032, 0.31, 2.4], "900 K": [0.0021, 0.021, 0.2, 1.7]}, "third": {"300 K": [0.00032, 0.0032, 0.026, 0.095], "600 K": [0.00012, 0.0012, 0.011, 0.071], "900 K": [6.6e-05, 0.00066, 0.0064, 0.05]}}, "fermi_level_above_the_conduction_band_bottom_eV": {"300 K": [-0.14, -0.08, -0.02, 0.08], "600 K": [-0.34, -0.22, -0.1, 0.03], "900 K": [-0.56, -0.39, -0.21, -0.01]}, "conductivity_mass_in_electron_masses": {"300 K": [5.4, 5.4, 5.7, 8.8], "600 K": [10, 10, 11, 14], "900 K": [17, 17, 18, 22]}, "seebeck_mass_in_electron_masses": {"300 K": [3.0, 3.0, 2.9, 2.4], "600 K": [2.6, 2.6, 2.6, 2.2], "900 K": [2.3, 2.3, 2.2, 1.9]}, "highest_power_factor_over_relaxation_time_1e10_W_per_m_K2_s": {"300 K": 3.2, "600 K": 3.6, "900 K": 3.1}, "doping_at_that_power_factor_per_cm3": {"300 K": 2e+20, "600 K": 4e+20, "900 K": 5e+20}, "seebeck_coefficient_at_that_power_factor_microvolt_per_K": {"300 K": -180, "600 K": -192, "900 K": -201}, "gap_of_these_bands_eV": 2.64}, "structure": {"cell": {"a": 3.756, "b": 7.839, "c": 14.106, "alpha": 84.73, "beta": 81.66, "gamma": 79.11}, "sites": [["N", "2i", 0.4742, 0.3855, 0.7794], ["H", "2i", 0.0525, 0.0433, 0.3113], ["H", "2i", 0.1099, 0.1098, 0.5451], ["H", "2i", 0.3062, 0.5107, 0.4519], ["H", "2i", 0.3257, 0.2248, 0.2034], ["H", "2i", 0.399, 0.2821, 0.8232], ["H", "2i", 0.4707, 0.5243, 0.897], ["H", "2i", 0.5124, 0.7512, 0.3394], ["Cd", "1a", 0, 0, 0], ["B", "2i", 0.1851, 0.1916, 0.409], ["C", "2i", 0.3037, 0.345, 0.3378], ["C", "2i", 0.3574, 0.4962, 0.3755], ["C", "2i", 0.3621, 0.3369, 0.2381], ["C", "2i", 0.4678, 0.6306, 0.3156], ["C", "2i", 0.4767, 0.4737, 0.1805], ["O", "2i", 0.0696, 0.0523, 0.3799], ["O", "2i", 0.198, 0.2047, 0.5034], ["Cl", "2i", 0.0953, 0.0449, 0.8088], ["Cl", "2i", 0.3858, 0.2373, 0.0027]], "relaxed_in": "r²SCAN+rVV10", "starting_structure": "a measured one from the Crystallography Open Database"}, "ground_state": {"method": "r²SCAN+rVV10", "program": "dft", "energy_above_hull_meV_per_atom": 184, "magnetic_order": "none"}, "notes_on_the_results": {"notes": ["The electrons are so heavy that they may hop rather than move in bands, which the calculation assumes.", "The bands have a gap of 2.64 eV, against a gap of 2.64 eV without spin–orbit coupling.", "The sums count the calculated bands' states within 1.2 eV of the band edges, with BoltzTraP2's limit on the Fermi function's argument (fd._FD_XMAX) set to 60. For the second set, our script finds the mean squared velocity at each energy in bins of 0.005 meV, on up to eight randomly shifted k-meshes.", "BoltzTraP2 interpolated the bands from 747 k-points that symmetry leaves distinct, and misses further points near the edges by about 1 meV. The crystal's lattice planes lie up to 13.9 Å apart, so each k-point near a band edge was put on a line of 16 across the zone, at right angles to those planes. As a check, the sums were repeated with lines of half as many, and with a Fourier series that is smoother from one line to the next, each time with other random shifts. That changes the given tables of Seebeck coefficients and conductivities by 3% or less, with a coefficient's size taken as at least 86 μV/K and at most 500.", "The values without an axis are for grains of all orientations side by side. In so low a symmetry the axes are the conductivity's principal ones, which are found anew at each doping and temperature. It can conduct under 5% as well along the third as it does at best, so the coefficient there is of little use."]}, "run_times": {"this_property": ["r²SCAN single point, 2 runs (37 atoms): 8 s (24 k-points) and 15 s (108 k-points) on 16 vCPUs (AMD EPYC).", "r²SCAN single point with band energies, 3 runs (37 atoms, 24 k-points): from 8 s (bands at 15 k-points) to 13 s (bands at 94 k-points) on 16 vCPUs (AMD EPYC), summing to 30 s.", "r²SCAN+SOC single point with band energies, 2 runs (37 atoms, 24 k-points): 78 s (bands at 55 k-points) and 78 s (bands at 128 k-points) on 16 vCPUs (Intel Xeon).", "r²SCAN+SOC single point with band energies, 3 runs (37 atoms, 24 k-points): from 2.0 min to 2.5 min (both of those: bands at 203 k-points) on 16 vCPUs (Intel Xeon), summing to 6.6 min.", "BoltzTraP2, band interpolation and Boltzmann transport, 3 runs (37 atoms, 12 bands): from 13 s (375 irreducible k-points) to 38 s (747 irreducible k-points) on 4 vCPUs (AMD EPYC), summing to 85 s.", "Together these used 2.8 vCPU-hours."]}}